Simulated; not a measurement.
{"formula": "BiInSe2", "space_group": "R3m", "property": "electronic permittivity and Born charges", "method": {"name": "HSE06 perturbation theory, with the ions held, on the structure from r²SCAN+rVV10", "program": "dft", "known_error": "In our tests of HSE06 on 19 crystals without moments, the electronic permittivity was typically 2% from the measured one, and at worst 35% too low."}, "notes": ["The indices and the reflectance, at normal incidence, hold well below the gap and above the vibrations, and the polarisability is by Clausius and Mossotti's relation. A single permittivity is a mean over directions, and the single index and the reflectance follow from the mean electronic permittivity. The principal indices are listed lowest first, and the birefringence is their spread.", "Tensors have x along a and y in the plane of a and b, and a Born tensor is that of the atom at its site's listed position, with a row for each direction of the field. An element's sites are numbered in the structure's order.", "The structure's stability wasn't tested in HSE06.", "The remaining notes are on the crystal's structure and ground state.", "The ground state's two gaps alone don't show whether spin–orbit coupling has inverted the bands.", "Without spin–orbit coupling, the gap in r²SCAN+rVV10 of a compound of Pb, Bi or Po can be far wider than the real one, as it is in PbTe and Bi₂Te₃.", "With spin–orbit coupling a gap in r²SCAN+rVV10 is usually too narrow, unless the bands are inverted, so it needn't be nearer the real one than the gap without."], "caution": "Some of these results are doubtful; see the notes after them.", "values": {"electronic_permittivity": 18.0, "refractive_index": 4.24, "principal_refractive_indices": [4.172, 4.172, 4.364], "birefringence": 0.192, "reflectance_below_the_gap": 0.382, "electronic_polarisability_Å3_per_formula_unit": 23.7, "electronic_permittivity_tensor": [[17.4, 0, 0], [0, 17.4, 0], [0, 0, 19.0]], "born_charges_e": [{"site": "Bi", "mean": 5.77, "tensor": [[6.78, 0, 0], [0, 6.78, 0], [0, 0, 3.75]]}, {"site": "In", "mean": 2.61, "tensor": [[1.93, 0, 0], [0, 1.93, 0], [0, 0, 3.95]]}, {"site": "Se1", "mean": -4.06, "tensor": [[-4.37, 0, 0], [0, -4.37, 0], [0, 0, -3.43]]}, {"site": "Se2", "mean": -4.32, "tensor": [[-4.34, 0, 0], [0, -4.34, 0], [0, 0, -4.27]]}]}, "structure": {"cell": {"a": 4.157, "c": 23.44}, "sites": [["Bi", "3a", 0, 0, 0], ["In", "3a", 0, 0, 0.1759], ["Se", "3a", 0, 0, 0.4023], ["Se", "3a", 0, 0, 0.5879]], "relaxed_in": "r²SCAN+rVV10", "starting_structure": "a calculated one from the Alexandria database"}, "ground_state": {"method": "r²SCAN+rVV10", "program": "dft", "energy_above_hull_meV_per_atom": 115, "magnetic_order": "none"}, "notes_on_the_results": {"notes": ["Those differ slightly, which adds to the error of any difference between the runs, and can by itself fail a check.", "The field's first k-mesh was too coarse, so HSE06's response is from a finer one.", "Where the gap without exact exchange is narrow or closed, as it is here, HSE06's electronic permittivity can be far off. In our test on PbS, as HSE06 relaxed it, it was 24% too low.", "Spin–orbit coupling more than halves the gap in r²SCAN+rVV10, so these values, which leave it out, may be far off.", "The remaining notes are on the crystal's structure and ground state.", "Another structure of this formula, one built by analogy with a form of TlBiSe₂, in space group R-3m, lies 26 meV per atom below the crystal."]}, "run_times": {"this_property": ["HSE06 single point (4 atoms, 81 k-points): 10 s on 16 vCPUs (AMD EPYC).", "HSE06 DFPT permittivity and Born charges with their ground state (4 atoms, 81 k-points): 5.0 min on 16 vCPUs (AMD EPYC).", "HSE06 DFPT permittivity and Born charges with their ground state (4 atoms, 392 k-points, further k-points of its own for the field's response): 3.4 min on 32 vCPUs (AMD EPYC).", "Together these used 3.2 vCPU-hours."]}}